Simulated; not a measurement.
{"formula": "Li4HgSb2", "space_group": "R-3m", "property": "spin–orbit splittings at the band edges", "method": {"name": "r²SCAN with spin–orbit coupling", "program": "dft", "known_error": "In our tests on 11 semiconductors with no atom heavier than tellurium, r²SCAN's split-off energies were typically 5% under the measured ones (in Carrier and Wei, arXiv:cond-mat/0403409), while its gaps are usually too narrow, and its spin splittings have had only one test against measurement (Sakano et al., arXiv:1205.3005)."}, "notes": ["The bands, and so the gap, were made self-consistent with spin–orbit coupling, with no atom moved.", "The crystal has an inversion, which with time reversal keeps every level twofold, so no band's spins are split.", "Coordinates of k are in the reciprocal axes of the conventional cell.", "The remaining notes are on the crystal's structure and ground state.", "Without spin–orbit coupling, a narrow gap in r²SCAN+rVV10 of a compound of Sb, Te, Hg or Tl can be too wide as well as too narrow.", "With spin–orbit coupling a gap in r²SCAN+rVV10 is usually too narrow, so it needn't be nearer the real one than the gap without."], "values": {"r²SCAN_gap_without_the_coupling_eV": 0.73, "r²SCAN_gap_with_the_coupling_eV": 0.51, "valence_top_at": "zone-boundary point k = (0, 0, 1.5)", "conduction_bottom_at": "near k = (0.49, 0, 0.99)", "valence_spin_splitting_meV": 0, "valence_spin_splitting_coefficient_α_eV_Å": 0, "conduction_spin_splitting_meV": 0, "conduction_spin_splitting_coefficient_α_eV_Å": 0}, "structure": {"cell": {"a": 4.818, "c": 26.702}, "sites": [["Li", "6c", 0, 0, 0.2088], ["Li", "6c", 0, 0, 0.4184], ["Hg", "3a", 0, 0, 0], ["Sb", "6c", 0, 0, 0.0998]], "relaxed_in": "r²SCAN+rVV10", "starting_structure": "a calculated one from the Alexandria database"}, "ground_state": {"method": "r²SCAN+rVV10", "program": "dft", "energy_above_hull_meV_per_atom": 68, "magnetic_order": "none"}, "notes_on_the_results": {"notes": ["Without the coupling, neither edge is a threefold level that lies clear of the other bands, so no split-off energy is given."]}, "run_times": {"this_property": ["r²SCAN single point, 2 runs (7 atoms): 5 s (50 k-points) and 8 s (256 k-points) on 4 vCPUs (Intel Xeon).", "r²SCAN single point with band energies, 3 runs (7 atoms, 196 k-points): from 7 s (bands at 12 k-points) to 14 s (bands at 95 k-points) on 4 vCPUs (Intel Xeon), summing to 33 s.", "r²SCAN+SOC single point with band energies (7 atoms, 100 k-points, with a search for the band edges over many further k-points): 11 s on 16 vCPUs (Intel Xeon).", "Together these used 6.0 vCPU-minutes."]}}